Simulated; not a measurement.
{"formula": "Y4Mg3Ir2", "space_group": "P2/m", "property": "orbital make-up of the electronic states", "method": {"name": "r²SCAN, with Löwdin's projections of the states", "program": "our DFT code", "known_error": "In our tests on 61 crystals, our DFT code and VASP agreed within 0.05 eV on a centre and 1 point on a share nine times in ten, but another choice of orbitals often changes a share by 10 to 60% of itself, and typically moves a centre by 0.1 eV, or by 0.3 for an early metal's d and 0.7 for a metal's p."}, "notes": ["Our DFT code projects the states on free atoms' orbitals, made orthogonal by Löwdin's method, and our own script averages over energy, so counts and shares are approximate.", "A shell's centre is the mean energy of the middle 80% of its filled states, over all its element's atoms, and its marks are the means around their 10% and 90% points. Its count includes its share of the bonds, so a formally empty shell has one too.", "Energies are from the Fermi level, and states are counted down to −12 eV, or −17 for Y 4d. A shell may have gaps between its marks, so its centre is a mean and needn't be a level. Weight in a distant band can pull a mark far out, and the centre too.", "Densities of states are of both spins, and are converged to about 5%, except beside narrow peaks and in dips. Those at the Fermi level are averaged over about 0.1 eV, so beside a steep edge they take in its tail.", "The rest of the states lies in shells that aren't named, such as most elements' outer s, or in no orbital, as between the atoms. Most metals' empty p shells aren't projected on, so their neighbours' counts and shares take in part of that weight.", "The d shell of Y is wide enough to take in part of the neighbours' states, so its weight in the filled states and at the Fermi level can be too high.", "These states are calculated without spin–orbit coupling, which would split Ir 5d."], "structure": {"cell": {"a": 7.544, "b": 3.788, "c": 8.228, "beta": 106.68}, "sites": [["Y", "2m", 0.0778, 0, 0.7203], ["Y", "2m", 0.398, 0, 0.1694], ["Mg", "1b", 0, 0.5, 0], ["Mg", "2n", 0.3008, 0.5, 0.5159], ["Ir", "2n", 0.326, 0.5, 0.8774]], "relaxed_in": "r²SCAN", "starting_structure": "a calculated one, made by putting other elements into a structure from the Materials Project or the Crystallography Open Database and relaxing it with the learned potential PET-OMat"}, "values": {"filled_shells": {"Y 4d": {"electrons_per_atom": 2.3, "centre_eV": -1.89, "lower_mark_eV": -3.8, "upper_mark_eV": -0.2}, "Ir 5d": {"electrons_per_atom": 8.2, "centre_eV": -2.64, "lower_mark_eV": -3.7, "upper_mark_eV": -1.3}}, "states_at_the_fermi_level_per_eV_per_atom": 0.71, "mean_states_per_eV_per_atom_in_ranges_from_the_fermi_level": {"−1.5 to 0 eV": 0.64, "−0.3 to 0 eV": 0.79, "0 to 0.3 eV": 0.67, "0 to 1.5 eV": 0.66}, "shares_at_the_fermi_level_percent": {"Y 4d": 61, "Ir 5d": 9, "the rest": 30}, "states_at_the_fermi_level_per_eV_per_atom_of_its_element": {"Y 4d": 0.97, "Ir 5d": 0.3}}, "ground_state": {"method": "r²SCAN", "program": "our DFT code", "energy_above_hull_meV_per_atom": 42, "magnetic_order": "none"}, "notes_on_the_results": {"notes": ["Within 1.5 eV of the Fermi level the density of states, per eV and atom and averaged over about 0.1 eV, is highest (0.90) at +0.55 eV. Within 1.5 eV of the Fermi level it is lowest (0.39) at −0.95 eV."]}, "run_times": {"this_property": ["Our DFT code, r²SCAN single point with density of states (9 atoms, 225 k-points, 1,377-point k-mesh for the density of states): 32 s on 16 vCPUs (AMD EPYC)."]}}